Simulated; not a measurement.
{"formula": "Ti2Ge3Si", "space_group": "Pmma", "property": "barrier to an atom's migration", "of": {"atom": "Ge", "mechanism": "interstitial", "path": "the easiest"}, "method": {"name": "a search for hops in the learned potential PET-MAD, which gave no path to be calculated in r²SCAN", "program": "UPET 0.3.1 and ASE 3.30", "known_error": "For self-interstitials in our tests, plain r²SCAN was within 0.06 eV of the measured barrier in four pure metals, and 0.8 eV above it in platinum."}, "notes": ["The search ran in the learned potential PET-MAD, in a supercell of 96 atoms that repeats every 10.3 Å, with the crystal's lattice held. The interstitial and its saddles were then relaxed again in a cell of 288 atoms (14.6 Å), whose energies are given.", "Within one search, any second potential only recalculates the energies, with no atom moved, and its figures aren't given here."], "values": {"barrier_eV": null}, "structure": {"cell": {"a": 3.639, "b": 3.61, "c": 14.252}, "sites": [["Ti", "2e", 0.25, 0, 0.1079], ["Ti", "2f", 0.25, 0.5, 0.6076], ["Ge", "2e", 0.25, 0, 0.4379], ["Ge", "2e", 0.25, 0, 0.7497], ["Ge", "2f", 0.25, 0.5, 0.9379], ["Si", "2f", 0.25, 0.5, 0.2499]], "relaxed_in": "r²SCAN", "starting_structure": "an ordered model of a disordered alloy, made by putting other elements into a structure from the Materials Project or the Crystallography Open Database and relaxing it with the learned potential PET-OMat"}, "ground_state": {"method": "r²SCAN", "program": "dft", "energy_above_hull_meV_per_atom": 54, "magnetic_order": "none"}, "notes_on_the_results": {"notes": ["No barrier is given, since in the learned potential PET-MAD the extra Ge takes a site of Si and pushes that atom out, which would then move on in its place.", "The interstitial can rest in several forms. The lowest turned up only along one of the paths, and is at (0.25, 0.45, 0.24), with 1 Si at 2.33 Å, 4 Ge at 2.49 to 2.87 Å and 4 Ti at 2.57 to 2.83 Å (1 atom of Si has moved 2.1 Å). Form A, which is 0.67 eV higher, is at (0.25, 0.50, 0.19), with 1 Si at 2.24 Å and 2 Ti at 2.43 Å (1 atom of Si has moved 1.4 Å). Form B, which is 0.77 eV higher, is at (0.25, 0.50, 0.33), with 1 Si at 2.26 Å, 2 Ti at 2.41 Å and 6 Ge at 2.51 to 2.85 Å (1 atom of Si has moved 1.2 Å). Form C, which is 0.56 eV higher, is a pair of Ge atoms 2.38 Å apart that share one Ge1 site. Form D, which is 1.06 eV higher, is at (0.25, 0.50, 0.48), with 3 Ti at 2.30 to 2.46 Å and 2 Ge at 2.35 Å.", "Energies are counted from the interstitial's lowest form. The interstitial's lowest hops are one from form C to form B, in which 2 atoms move together, by 1.60 and 1.19 Å, with its saddle at 0.90 eV; one from form C to form D, in which 2 atoms move together, by 1.19 and 0.95 Å, at 1.10 eV in the smaller cell; one from form D to form D, of 1.88 Å in the ac plane, at 1.21 eV; one from form B to form B, of 3.64 Å along a, at 1.38 eV; one from form A to form A, of 3.64 Å along a, at 1.38 eV. A saddle that is given only for the smaller cell couldn't be followed into the larger. Of 40 candidate hops, 19 were followed to a saddle, and 9 of those proved to be several hops in a row.", "As the potential relaxes them, without DFT, the hops that it followed to a saddle cross the crystal along b at 0.90 eV, which fails a check and may be far off. That figure doesn't count as a value. Halfway along, and roughly relaxed by the potential in the smaller cell, one hop whose saddle wasn't reached lies at 1.11 eV. The search broke down there, so that is no result. Every barrier, place, length and energy here, but the perfect crystal's, comes from structures that the learned potential relaxed and DFT didn't."]}, "run_times": {"this_property": ["The learned potential PET-MAD, relaxations and nudged elastic bands for an interstitial's hops (97 atoms, at least 19 paths, minima and saddles relaxed again with 289 atoms): 89 min on 16 vCPUs (Intel Xeon)."]}}